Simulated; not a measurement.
{"formula": "Fe3N2", "space_group": "Pbcm", "property": "relaxed structure and formation energy", "method": {"name": "r²SCAN", "program": "dft", "known_error": "On magnetic metals in our tests, it missed measured formation enthalpies by 0.08 eV per atom and volumes by 2% on average. Its competing phases and elements may have used any of our builds. Put on one zero, their energies agreed within 0.13 meV per atom in nine of ten, but about one magnetic run in fifty ended in another state."}, "notes": ["A learned potential took the relaxation's first steps, and DFT finished it. No distortion of lower symmetry was looked for, except any that an order of spins or orbitals brings, so the crystal may be unstable against one.", "The hull is built from a list of measured and predicted phases of these elements, in the same method. Most of those were relaxed by a learned potential and then loosely by DFT, which in a few left the potential's cell as it was.", "In our tests the cohesive energies of 22 transition metals missed by 0.4 eV per atom on average, and a compound carries its elements' errors in proportion.", "The states at the Fermi level are averaged over about 0.1 eV.", "A label such as Fe1 counts that element's sites, in the structure's order.", "Our list of phases has no other structure of this formula, so none was compared.", "r²SCAN can give a metal moments that are too large, or that the real one lacks, and can choose the wrong order."], "values": {"formation_energy_eV_per_atom": 0.028, "energy_above_hull_meV_per_atom": 155, "cohesive_energy_eV_per_atom": 4.69, "band_gap_eV": 0.0, "states_at_fermi_level_per_eV_per_atom": 0.27, "unenhanced_sommerfeld_coefficient_mJ_per_K2_per_mol_of_atoms": 0.64, "density_g_per_cm3": 6.13, "volume_Å3_per_atom": 10.6, "magnetic_order": "antiferromagnetic", "kind_of_order_is_decided_in_this_method": true, "net_moment_μB_per_formula_unit": 0.0, "dimensions_of_bonding": 3, "is_polar": false, "nearest_neighbours_Å": {"Fe–N": 1.79}, "neighbours": {"Fe1": "3 N (1 at 1.79, 1 at 1.86 and 1 at 1.87 Å) and 6 Fe (2 at 2.70, 2 at 2.73 and 2 at 2.82 Å) [FeN₃ trigonal plane]", "Fe2": "4 N at 1.95 to 2.24 Å and 6 Fe at 2.57 to 2.86 Å [FeN₄ tetrahedron, uneven bonds, angles 97 to 124°]", "N1": "6 Fe (2 at 1.95, 2 at 2.07 and 2 at 2.24 Å)", "N2": "5 Fe at 1.79 to 2.04 Å"}, "lowest_mixture_of_other_formulas": [{"formula": "FeN", "space_group": "F-43m", "share_of_atoms": 0.743, "formation_energy_eV_per_atom": -0.15, "structure_is_from": "the Materials Project"}, {"formula": "Fe8N", "space_group": "I4/mmm", "share_of_atoms": 0.257, "formation_energy_eV_per_atom": -0.06, "structure_is_from": "the Materials Project"}], "energy_above_that_mixture_meV_per_atom": 155}, "structure": {"cell": {"a": 3.086, "b": 5.709, "c": 12.033}, "sites": [["Fe", "4d", 0.2466, 0.0789, 0.25], ["Fe", "8e", 0.2198, 0.1035, 0.5809], ["N", "4c", 0.745, 0.25, 0], ["N", "4d", 0.2666, 0.4069, 0.25]], "relaxed_in": "r²SCAN", "before_relaxation": {"source": "a calculated one from the Open Quantum Materials Database", "space_group": "Pnma", "cell": {"a": 5.714, "b": 2.67, "c": 11.18}, "sites": [["Fe", "4c", 0.0494, 0.25, 0.0975], ["Fe", "4c", 0.1603, 0.25, 0.7324], ["Fe", "4c", 0.3479, 0.25, 0.9312], ["N", "4c", 0.1, 0.25, 0.2914], ["N", "4c", 0.2124, 0.25, 0.5565]]}}, "notes_on_the_results": {"notes": ["The crystal's relaxation began in space group Pnma with 20 atoms in the primitive cell, and didn't keep that symmetry.", "Through its 3 N, Fe1 shares corners with 12 Fe (Fe–N–Fe 87 to 125°). Through its 4 N, Fe2 shares edges with 3 Fe, and corners with 13 Fe (Fe–N–Fe 87 to 177°).", "The formation energy is relative to ferromagnetic bcc Fe and N₂ molecules."]}, "run_times": {"relaxation_and_ground_state": ["r²SCAN single point, 4 runs (20 atoms): from 19 s (252 k-points, light settings) to 2.5 min (468 k-points, spin-polarised) on 4 vCPUs, summing to 3.5 min.", "r²SCAN single point, 64 runs (spin-polarised): from 11 s (20 atoms, 220 k-points, light settings) to 90 s (40 atoms, 240 k-points) on 16 vCPUs (AMD EPYC), summing to 31 min.", "r²SCAN relaxation (20 atoms, 220 k-points, spin-polarised, 11 steps): 2.5 min on 4 vCPUs (Intel Xeon 6975P-C).", "r²SCAN relaxation, 23 runs (spin-polarised): from 19 s (20 atoms, 180 k-points, 2 steps) to 5.2 min (40 atoms, 160 k-points, 25 steps) on 16 vCPUs (AMD EPYC), summing to 35 min.", "r²SCAN single point (20 atoms, 288 k-points, spin-polarised, light settings): 6.7 min on 16 vCPUs (AMD EPYC).", "r²SCAN single point with band energies (40 atoms, 192 k-points, bands at 178 k-points, spin-polarised): 2.5 min on 16 vCPUs (AMD EPYC).", "Together these used 20 vCPU-hours."]}}